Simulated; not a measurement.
{"formula": "Rb3Ag2CeF9", "space_group": "P-3m1", "property": "band gap", "method": {"name": "HSE06, without phonons or spin–orbit coupling, but for the values that name the coupling", "program": "dft", "known_error": "In our three tests on gaps that end in an empty f level, HSE06 without spin–orbit coupling lay 0 to 1.1 eV above the measured optical gap."}, "notes": ["The change that spin–orbit coupling makes to the gap is from HSE06 made self-consistent with it."], "structure": {"cell": {"a": 6.345, "c": 8.43}, "sites": [["Rb", "1a", 0, 0, 0], ["Rb", "2d", "1/3", "2/3", 0.2443], ["Ag", "2d", "1/3", "2/3", 0.8303], ["Ce", "1b", 0, 0, 0.5], ["F", "3e", 0.5, 0, 0], ["F", "6i", 0.1565, 0.8435, 0.6586]], "relaxed_in": "r²SCAN", "starting_structure": "a calculated one from the Alexandria database"}, "values": {"band_gap_eV": 1.34, "gap_type": "direct", "valence_top_at": "H", "conduction_bottom_at": "H", "least_direct_gap_eV": 1.34, "band_gap_with_spin_orbit_eV": 1.23, "valence_top_with_spin_orbit_at": "Γ", "conduction_bottom_with_spin_orbit_at": "Γ", "least_direct_gap_with_spin_orbit_eV": 1.23}, "ground_state": {"method": "r²SCAN", "program": "dft", "energy_above_hull_meV_per_atom": 82, "band_gap_eV": 0.18, "magnetic_order": "none"}, "notes_on_the_results": {"notes": ["The valence bands are as high at K, to within 0.01 eV.", "The conduction bands are as low at A, to within 0.01 eV."]}, "run_times": {"this_property": ["HSE06 single point (15 atoms, 72 k-points): 46 s on 16 vCPUs (AMD EPYC).", "r²SCAN+SOC single point with band energies (15 atoms, 48 k-points, with a search for the band edges over many further k-points): 13 s on 16 vCPUs (Intel Xeon).", "HSE06 single point with band energies (15 atoms, 36 k-points, bands at 3 k-points): 89 s on 16 vCPUs (Intel Xeon).", "HSE06+SOC single point with band energies (15 atoms, 36 k-points, bands at 2 k-points): 4.5 min on 32 vCPUs (Intel Xeon).", "Together these used 3.0 vCPU-hours."]}}